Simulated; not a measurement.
{"formula": "BaYAlS4", "space_group": "P2_1/m", "property": "Bader charges", "method": {"name": "r²SCAN+rVV10, with Bader's analysis of the density", "program": "our DFT code", "known_error": "In our tests on over 100 crystals, our DFT code's and VASP's mean charges of an element differed by 0.01 e in the median, and by about 0.3 e at most, in perchlorates, where our DFT code's match a calculation with all the electrons."}, "notes": ["A Bader charge is not an oxidation state: in a salt it's usually smaller, and in an alloy it also counts how the atoms share the space.", "Our own script averages the atoms' charges, and gives any maximum of the density on a bond between two like atoms of a non-metal or metalloid to those atoms.", "The remaining notes are on the crystal's structure and ground state.", "The gap in r²SCAN+rVV10 is typically 20 to 30% too narrow, by our tests."], "values": {"mean_charges_e": {"Ba": 1.53, "Y": 2.06, "Al": 2.35, "S": -1.49}, "mean_basin_volumes_Å3": {"Ba": 26.7, "Y": 14.9, "Al": 4.7, "S": 31.3}}, "structure": {"cell": {"a": 6.477, "b": 6.628, "c": 8.39, "beta": 107.9}, "sites": [["Ba", "2e", 0.2446, 0.25, 0.4375], ["Y", "2e", 0.2776, 0.25, 0.9478], ["Al", "2e", 0.7309, 0.25, 0.824], ["S", "2e", 0.9249, 0.25, 0.6473], ["S", "2e", 0.9456, 0.25, 0.0841], ["S", "4f", 0.4935, 0.505, 0.7812]], "relaxed_in": "r²SCAN+rVV10", "starting_structure": "a calculated one from the Alexandria database"}, "ground_state": {"method": "r²SCAN+rVV10", "program": "our DFT code", "energy_above_hull_meV_per_atom": 51, "magnetic_order": "none"}, "run_times": {"this_property": ["Our DFT code, r²SCAN+rVV10 single point with Bader charges (14 atoms, 120 k-points): 14 s on 16 vCPUs (AMD EPYC)."]}}